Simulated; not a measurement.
{"formula": "K3HoV2O8", "space_group": "P-3m1", "property": "Bader charges", "method": {"name": "r²SCAN, with Bader's analysis of the density", "program": "our DFT code", "known_error": "In our tests on ten compounds of lanthanides with 4f in the core, our DFT code's charge on the lanthanide was 0.03 to 0.08 e higher than VASP's, and no other element's differed by more."}, "notes": ["Sites are numbered by element in the order of the structure's list, and are given only where an element's atoms differ by 0.05 e or more.", "A Bader charge is not an oxidation state: in a salt it's usually smaller, and in an alloy it also counts how the atoms share the space.", "Our own script averages the atoms' charges, and gives any maximum of the density on a bond between two like atoms of a non-metal or metalloid to those atoms.", "The remaining notes are on the crystal's structure and ground state.", "Ho is calculated as trivalent, with its 4f electrons held in the core, so their moment and levels are left out. Its PAW file is pslibrary's, regenerated with an added f projector that was set by agreement with VASP.", "The gap in r²SCAN is usually too narrow, but the 4f levels that are left out, above all Pr's and Tb's, can really lie inside a wide gap, and make the real one narrower still."], "values": {"mean_charges_e": {"K": 0.87, "Ho": 2.24, "V": 2.24, "O": -1.17}, "charges_of_unlike_sites_e": {"O1": -1.02, "O2": -1.21}, "mean_basin_volumes_Å3": {"K": 19.5, "Ho": 13.0, "V": 7.5, "O": 17.5}}, "structure": {"cell": {"a": 5.902, "c": 7.51}, "sites": [["K", "1a", 0, 0, 0], ["K", "2d", "1/3", "2/3", 0.3182], ["Ho", "1b", 0, 0, 0.5], ["V", "2d", "1/3", "2/3", 0.7599], ["O", "2d", "1/3", "2/3", 0.9789], ["O", "6i", 0.1746, 0.8254, 0.6779]], "relaxed_in": "r²SCAN", "starting_structure": "a calculated one from the Open Quantum Materials Database"}, "ground_state": {"method": "r²SCAN", "program": "our DFT code", "energy_above_hull_meV_per_atom": 0, "magnetic_order_without_4f_moments": "none"}, "run_times": {"this_property": ["Our DFT code, r²SCAN single point with Bader charges (14 atoms, 240 k-points): 13 s on 4 vCPUs (AMD EPYC)."]}}